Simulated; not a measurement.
{"formula": "Hf8CN4", "space_group": "R-3m", "property": "relaxed structure and formation energy", "method": {"name": "r²SCAN", "program": "dft", "known_error": "On compounds other than oxides and halides in our tests, it missed measured formation enthalpies by 0.06 eV per atom and volumes by 1.6% on average. Its competing phases and elements may have used any of our builds. Put on one zero, their energies agreed within 0.13 meV per atom in nine of ten, but about one magnetic run in fifty ended in another state."}, "notes": ["A learned potential took the relaxation's first steps, and DFT finished it. No distortion of lower symmetry was looked for, except any that an order of spins or orbitals brings, so the crystal may be unstable against one.", "The values with spin–orbit coupling rest on a further run, with no atom moved. All the others leave it out.", "The hull is built from a list of measured and predicted phases of these elements, in the same method. Most of those were relaxed by a learned potential and then loosely by DFT, which in a few left the potential's cell as it was.", "In our tests the cohesive energies of 22 transition metals missed by 0.4 eV per atom on average, and a compound carries its elements' errors in proportion.", "The states at the Fermi level are averaged over about 0.1 eV.", "A label such as Hf1 counts that element's sites, in the structure's order.", "The formation energy is relative to hcp Hf, graphite and N₂ molecules.", "Our list of phases has no other structure of this formula, so none was compared."], "values": {"formation_energy_eV_per_atom": -1.365, "energy_above_hull_meV_per_atom": 59, "cohesive_energy_eV_per_atom": 7.34, "band_gap_eV": 0.0, "states_at_fermi_level_per_eV_per_atom": 0.45, "unenhanced_sommerfeld_coefficient_mJ_per_K2_per_mol_of_atoms": 1.07, "density_g_per_cm3": 13.26, "volume_Å3_per_atom": 14.41, "magnetic_order": "none", "formation_energy_with_spin_orbit_eV_per_atom": -1.367, "band_gap_with_spin_orbit_eV": 0.0, "states_at_fermi_level_with_spin_orbit_per_eV_per_atom": 0.43, "dimensions_of_bonding": 3, "is_polar": false, "nearest_neighbours_Å": {"Hf–N": 2.23, "Hf–C": 2.27}, "neighbours": {"Hf1": "3 N at 2.23 Å and 12 Hf (3 at 3.13, 6 at 3.21 and 3 at 3.30 Å)", "Hf2": "3 N (2 at 2.25 and 1 at 2.27 Å), 1 C at 2.27 Å and 12 Hf at 3.13 to 3.30 Å", "C": "6 Hf at 2.27 Å", "N1": "6 Hf at 2.27 Å", "N2": "6 Hf (2 at 2.23 and 4 at 2.25 Å)"}, "lowest_mixture_of_other_formulas": [{"formula": "Hf3N2", "space_group": "R-3m", "share_of_atoms": 0.385, "formation_energy_eV_per_atom": -1.608, "structure_is_from": "the Materials Project"}, {"formula": "Hf3N", "space_group": "P6_322", "share_of_atoms": 0.308, "formation_energy_eV_per_atom": -1.051, "structure_is_from": "Alexandria"}, {"formula": "Hf2CN", "space_group": "I4_1/amd", "share_of_atoms": 0.308, "formation_energy_eV_per_atom": -1.568, "structure_is_from": "our own calculations"}], "energy_above_that_mixture_meV_per_atom": 59}, "structure": {"cell": {"a": 6.413, "c": 15.784}, "sites": [["Hf", "6c", 0, 0, 0.2458], ["Hf", "18h", 0.1652, 0.8348, 0.0851], ["C", "3a", 0, 0, 0], ["N", "3b", 0, 0, 0.5], ["N", "9d", 0.5, 0, 0.5]], "relaxed_in": "r²SCAN", "before_relaxation": {"source": "a calculated one from the Alexandria database", "space_group": "R-3m", "cell": {"a": 6.441, "c": 15.801}, "sites": [["Hf", "6c", 0, 0, 0.246], ["Hf", "18h", 0.1645, 0.8355, 0.0858], ["C", "3a", 0, 0, 0], ["N", "3b", 0, 0, 0.5], ["N", "9d", 0.5, 0, 0.5]]}}, "notes_on_the_results": {"notes": ["Through its 3 N, Hf1 shares edges with 3 Hf, and corners with 9 Hf (Hf–N–Hf 91 to 180°). Through its 1 C and 3 N, Hf2 shares edges with 5 Hf, and corners with 10 Hf (Hf–N/C–Hf 91 to 180°).", "The relaxed crystal is itself among the listed phases, one from Alexandria.", "No lower state came from starting with parallel spins."]}, "run_times": {"relaxation_and_ground_state": ["The learned potential PET-MAD, first guess at the structure, which DFT may not use (13 atoms): 16 s on 4 vCPUs (AMD EPYC).", "r²SCAN single point, 5 runs (13 atoms): from 11 s (6×6×6 k-mesh, light settings) to 48 s (8×8×8 k-mesh) on 4 vCPUs (Intel Xeon), summing to 1.8 min.", "r²SCAN relaxation (13 atoms, 6×6×6 k-mesh, 5 steps): 15 s on 4 vCPUs (AMD EPYC 9R45).", "r²SCAN single point with band energies (13 atoms, 6×6×6 k-mesh, bands at 116 k-points): 35 s on 4 vCPUs (Intel Xeon 6975P-C).", "r²SCAN single point with density of states (13 atoms, 100 k-points, 800-point k-mesh for the density of states): 30 s on 4 vCPUs (Intel Xeon Platinum 8375C).", "r²SCAN+SOC single point with density of states (13 atoms, 100 k-points, 800-point k-mesh for the density of states): 72 s on 16 vCPUs (AMD EPYC).", "Together these used 33 vCPU-minutes."]}}